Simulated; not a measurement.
{"formula": "CaRhCu", "space_group": "Imma", "property": "relaxed structure and formation energy", "method": {"name": "r²SCAN", "program": "dft", "known_error": "On alloys and other crystals with few anions or none in our tests, it missed measured formation enthalpies by 0.05 eV per atom and volumes by 1.5% on average. Its competing phases and elements may have used one too. Put on one zero, their energies agreed within 0.13 meV per atom in nine of ten, but about one magnetic run in fifty ended in another state."}, "notes": ["A learned potential took the relaxation's first steps, and DFT finished it. No distortion of lower symmetry was looked for, except any that an order of spins or orbitals brings, so the crystal may be unstable against one.", "The hull is built from a list of measured and predicted phases of these elements, in the same method. Most of those were relaxed by a learned potential and then loosely by DFT, which in a few left the potential's cell as it was.", "In our tests the cohesive energies of 22 transition metals missed by 0.4 eV per atom on average, and a compound carries its elements' errors in proportion.", "The states at the Fermi level are averaged over about 0.1 eV.", "The formation energy is relative to fcc Ca, fcc Rh and fcc Cu.", "Our list of phases has no other structure of this formula, so none was compared."], "values": {"formation_energy_eV_per_atom": -0.35, "energy_above_hull_meV_per_atom": 0, "cohesive_energy_eV_per_atom": 4.16, "band_gap_eV": 0.0, "states_at_fermi_level_per_eV_per_atom": 0.64, "unenhanced_sommerfeld_coefficient_mJ_per_K2_per_mol_of_atoms": 1.5, "density_g_per_cm3": 6.74, "volume_Å3_per_atom": 16.95, "magnetic_order": "none", "dimensions_of_bonding": 3, "is_polar": false, "nearest_neighbours_Å": {"Cu–Cu": 2.55, "Rh–Cu": 2.62, "Ca–Rh": 3.04}, "neighbours": {"Ca": "6 Rh (4 at 3.04 and 2 at 3.06 Å), 6 Cu (2 at 3.06 and 4 at 3.13 Å) and 4 Ca (2 at 3.13 and 2 at 3.29 Å)", "Rh": "4 Cu at 2.62 Å, 2 Rh at 2.71 Å and 6 Ca (4 at 3.04 and 2 at 3.06 Å) [icosahedron]", "Cu": "2 Cu at 2.55 Å, 4 Rh at 2.62 Å and 6 Ca (2 at 3.06 and 4 at 3.13 Å) [icosahedron]"}, "lowest_mixture_of_other_formulas": [{"formula": "Ca2RhCu3", "space_group": "R-3m", "share_of_atoms": 0.5, "formation_energy_eV_per_atom": -0.259, "structure_is_from": "Alexandria"}, {"formula": "Ca2Rh3Cu", "space_group": "R-3m", "share_of_atoms": 0.5, "formation_energy_eV_per_atom": -0.401, "structure_is_from": "Alexandria"}], "energy_above_that_mixture_meV_per_atom": -20}, "structure": {"cell": {"a": 5.101, "b": 5.412, "c": 7.37}, "sites": [["Ca", "4e", 0, 0.25, 0.6271], ["Rh", "4a", 0, 0, 0], ["Cu", "4c", 0.25, 0.25, 0.25]], "relaxed_in": "r²SCAN", "before_relaxation": {"source": "a calculated one from the Alexandria database", "space_group": "Imma", "cell": {"a": 5.168, "b": 5.457, "c": 7.464}, "sites": [["Ca", "4e", 0, 0.25, 0.6273], ["Rh", "4a", 0, 0, 0], ["Cu", "4c", 0.25, 0.25, 0.25]]}}, "notes_on_the_results": {"notes": ["The relaxed crystal is itself among the listed phases, one from Alexandria.", "No lower state came from starting with parallel or opposed spins."]}, "run_times": {"relaxation_and_ground_state": ["The learned potential PET-MAD, first guess at the structure, which DFT may not use (6 atoms): 10 s on 4 vCPUs (Intel Xeon).", "r²SCAN single point, 6 runs (6 atoms): from 9 s (108 k-points, spin-polarised) to 18 s (8×8×8 k-mesh, spin-polarised, light settings) on 4 vCPUs (AMD EPYC), summing to 85 s.", "r²SCAN single point, 5 runs (spin-polarised, light settings): from 10 s (6 atoms, 8×8×8 k-mesh) to 23 s (12 atoms, 256 k-points) on 16 vCPUs (AMD EPYC), summing to 79 s.", "r²SCAN relaxation (6 atoms, 384 k-points, 5 steps): 17 s on 4 vCPUs (AMD EPYC).", "r²SCAN relaxation (6 atoms, 10×10×10 k-mesh, 4 steps): 15 s on 16 vCPUs (AMD EPYC).", "r²SCAN single point with band energies (6 atoms, 8×8×8 k-mesh, bands at 348 k-points): 13 s on 16 vCPUs (AMD EPYC).", "Together these used 36 vCPU-minutes."]}}